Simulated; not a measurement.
{"formula": "Na3Er2BiS6", "space_group": "C2/m", "property": "Bader charges", "method": {"name": "r²SCAN, with Bader's analysis of the density", "program": "our DFT code", "known_error": "In our tests on ten compounds of lanthanides with 4f in the core, our DFT code's charge on the lanthanide was 0.03 to 0.08 e higher than VASP's, and no other element's differed by more."}, "notes": ["A Bader charge is not an oxidation state: in a salt it's usually smaller, and in an alloy it also counts how the atoms share the space.", "Our own script averages the atoms' charges, and gives any maximum of the density on a bond between two like atoms of a non-metal or metalloid to those atoms.", "The values leave out spin–orbit coupling.", "The remaining notes are on the crystal's structure and ground state.", "Er is calculated as trivalent, with its 4f electrons held in the core, so their moment and levels are left out. Its PAW file is pslibrary's, regenerated with an added f projector that was set by agreement with VASP.", "Without spin–orbit coupling, the gap in r²SCAN of a compound of Pb, Bi or Po can be far wider than the real one, as it is in PbTe and Bi₂Te₃.", "With spin–orbit coupling a gap in r²SCAN is usually too narrow, so it needn't be nearer the real one than the gap without.", "The ground state's values with spin–orbit coupling are our DFT code's without it, plus the changes that VASP finds in r²SCAN, since our DFT code can't add it with our PAW files that hold 4f electrons in the core."], "caution": "The crystal's structure or ground state is in some doubt; see the notes after the results.", "values": {"mean_charges_e": {"Na": 0.87, "Er": 1.98, "Bi": 1.4, "S": -1.32}, "mean_basin_volumes_Å3": {"Na": 9.4, "Er": 14.8, "Bi": 21.2, "S": 32.3}}, "structure": {"cell": {"a": 6.889, "b": 11.933, "c": 7.018, "beta": 109.13}, "sites": [["Na", "2a", 0, 0, 0], ["Na", "4g", 0, 0.3367, 0], ["Er", "4h", 0, 0.1671, 0.5], ["Bi", "2d", 0, 0.5, 0.5], ["S", "4i", 0.2332, 0, 0.7297], ["S", "8j", 0.2483, 0.3284, 0.7295]], "relaxed_in": "r²SCAN", "starting_structure": "a calculated one from the Alexandria database"}, "ground_state": {"method": "r²SCAN", "program": "our DFT code", "energy_above_hull_meV_per_atom": 0, "magnetic_order_without_4f_moments": "none"}, "notes_on_the_results": {"notes": ["The remaining notes are on the crystal's structure and ground state.", "The ground state's band edges weren't searched for again with spin–orbit coupling, so its gap with that may be too wide."]}, "run_times": {"this_property": ["Our DFT code, r²SCAN single point with Bader charges (12 atoms, 160 k-points): 33 s on 4 vCPUs (Intel Xeon)."]}}